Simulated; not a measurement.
{"formula": "ScAlN2", "space_group": "Pmc2_1", "property": "spin–orbit splittings at the band edges", "method": {"name": "r²SCAN with spin–orbit coupling", "program": "dft", "known_error": "In our tests on 11 semiconductors with no atom heavier than tellurium, r²SCAN's split-off energies were typically 5% under the measured ones (in Carrier and Wei, arXiv:cond-mat/0403409), while its gaps are usually too narrow, and its spin splittings have had only one test against measurement (Sakano et al., arXiv:1205.3005)."}, "notes": ["The bands, and so the gap, were made self-consistent with spin–orbit coupling, with no atom moved.", "Coordinates of k are in the reciprocal axes of the conventional cell.", "The remaining notes are on the crystal's structure and ground state.", "The gap in r²SCAN is typically 20 to 30% too narrow, by our tests."], "structure": {"cell": {"a": 3.323, "b": 5.904, "c": 4.952}, "sites": [["Sc", "2a", 0, 0.1755, 0], ["Al", "2b", 0.5, 0.3403, 0.4814], ["N", "2a", 0, 0.1831, 0.5643], ["N", "2b", 0.5, 0.3594, 0.1015]], "relaxed_in": "r²SCAN", "starting_structure": "an ordered model of a disordered alloy, made by putting other elements into a structure from the Materials Project or the Crystallography Open Database and relaxing it with the learned potential PET-OMat"}, "values": {"r²SCAN_gap_without_the_coupling_eV": 3.42, "r²SCAN_gap_with_the_coupling_eV": 3.42, "valence_top_at": "zone-boundary point k = (0.5, 0.5, 0)", "conduction_bottom_at": "zone-boundary point k = (0.5, 0.5, 0)", "valence_spin_splitting_meV": 0, "valence_spin_splitting_coefficient_α_eV_Å": "under 0.05", "conduction_spin_splitting_meV": 0, "conduction_spin_splitting_coefficient_α_eV_Å": "under 0.05"}, "ground_state": {"method": "r²SCAN", "program": "dft", "energy_above_hull_meV_per_atom": 197, "magnetic_order": "none"}, "notes_on_the_results": {"notes": ["Without the coupling, neither edge is a threefold level that lies clear of the other bands, so no split-off energy is given.", "Spins at the valence edge: the band's two branches lie within 1 meV of each other. Near the zone-boundary point k = (0.5, 0.5, 0) they have no splitting that is linear in k, or one with a coefficient under 0.05 eV Å.", "Spins at the conduction edge: the band's two branches lie within 1 meV of each other. Near the zone-boundary point k = (0.5, 0.5, 0) they have no splitting that is linear in k, or one with a coefficient under 0.05 eV Å.", "The remaining notes are on the crystal's structure and ground state.", "Another structure of this formula, one from the Materials Project in space group Pna2_1, lies 20 meV per atom below the crystal."]}, "run_times": {"this_property": ["r²SCAN+SOC single point with band energies (8 atoms, 90 k-points, with a search for the band edges over many further k-points): 11 s on 16 vCPUs (AMD EPYC)."]}}